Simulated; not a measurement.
{"formula": "ScRhIn", "space_group": "P-62m", "property": "Bader charges", "method": {"name": "r²SCAN, with Bader's analysis of the density", "program": "our DFT code", "known_error": "In our tests on over 100 crystals, our DFT code's and VASP's mean charges of an element differed by 0.01 e in the median, and by about 0.3 e at most, in perchlorates, where our DFT code's match a calculation with all the electrons."}, "notes": ["Sites are numbered by element in the order of the structure's list, and are given only where an element's atoms differ by 0.05 e or more.", "A Bader charge is not an oxidation state: in a salt it's usually smaller, and in an alloy it also counts how the atoms share the space.", "Our own script averages the atoms' charges, and gives any maximum of the density on a bond between two like atoms of a non-metal or metalloid to those atoms.", "Electrons between the atoms, as in an electride, count as an atom's unless the density has a maximum there."], "caution": "The crystal's structure or ground state is in some doubt; see the notes after the results.", "structure": {"cell": {"a": 7.691, "c": 3.265}, "sites": [["Sc", "3f", 0.3919, 0, 0], ["Rh", "1a", 0, 0, 0], ["Rh", "2d", "1/3", "2/3", 0.5], ["In", "3g", 0.7201, 0, 0.5]], "relaxed_in": "r²SCAN", "starting_structure": "a calculated one from the Alexandria database"}, "values": {"mean_charges_e": {"Sc": 1.55, "Rh": -1.45, "In": -0.11}, "charges_of_unlike_sites_e": {"Rh1": -1.18, "Rh2": -1.58}, "mean_basin_volumes_Å3": {"Sc": 11.3, "Rh": 23.6, "In": 20.8}}, "ground_state": {"method": "r²SCAN", "program": "our DFT code", "energy_above_hull_meV_per_atom": 68, "magnetic_order": "none"}, "notes_on_the_results": {"notes": ["The remaining notes are on the crystal's structure and ground state.", "Learned potentials relaxed some other structures of this formula and put them higher, and DFT didn't calculate them, so one may still be lower."]}, "run_times": {"this_property": ["Our DFT code, r²SCAN single point with Bader charges (9 atoms, 735 k-points): 42 s on 4 vCPUs (AMD EPYC)."]}}